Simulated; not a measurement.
{"formula": "Ce3AlTiS7", "space_group": "P6_3", "property": "a calculation that gave no result", "of": {"calculation": "the electrons' response", "settings": {"functional": "hse06"}}, "method": {"name": "the electrons' response in HSE06, for the crystal as relaxed in r²SCAN", "program": "dft"}, "notes": ["The remaining notes are on the crystal's structure and ground state.", "r²SCAN leaves the 4f electron of trivalent Ce at the Fermi level, which can make an insulator a metal. A partly filled 4f shell has several states in r²SCAN, and a calculation can end in one that is up to 0.1 eV per atom above the lowest.", "Beside the open 4f shell of trivalent Ce, Eu or Yb, the gap in r²SCAN usually opens at the 4f levels, and was 4 to 8 times too narrow in our tests on five oxides.", "r²SCAN can choose the wrong magnetic order, or give one to a crystal that really has none."], "caution": "The crystal's structure or ground state is in some doubt; see the notes after the results.", "structure": {"cell": {"a": 10.012, "c": 6.268}, "sites": [["Ce", "6c", 0.1491, 0.3776, 0], ["Al", "2b", "1/3", "2/3", 0.4245], ["Ti", "2a", 0, 0, 0.3288], ["S", "2b", "1/3", "2/3", 0.7813], ["S", "6c", 0.0933, 0.2289, 0.5812], ["S", "6c", 0.0976, 0.5755, 0.2805]], "relaxed_in": "r²SCAN", "starting_structure": "a calculated one from the Materials Project"}, "ground_state": {"method": "r²SCAN", "program": "dft", "energy_above_hull_meV_per_atom": 0, "magnetic_order": "ferromagnetic", "kind_of_order_is_decided_in_this_method": false}, "notes_on_the_results": {"notes": ["The electrons did not reach self-consistency.", "The remaining notes are on the crystal's structure and ground state.", "The magnetic order is undecided, since an order that lay near or below parallel spins in rougher runs has no final run on this structure.", "A distortion to a lower symmetry strains the crystal by up to 0.3% and shifts atoms by up to 0.04 Å, which is averaged out in the structure that is given."]}, "run_times": {"this_calculation": ["HSE06 single point, with its SCF unconverged, 2 runs (24 atoms, 24 k-points, spin-polarised): 4.7 to 10 min each on 16 vCPUs (Intel Xeon)."]}}